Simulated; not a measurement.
{"reaction": "SiH3(NsBu2) + HF → SiH2F(NsBu2) + H2", "what": "Exchange of H in (di-sec-butylamino)silane (DSBAS) with HF, in the gas", "ligands": {"NsBu2": "di-sec-butylamido"}, "about": "Each species is calculated as one uncharged molecule in vacuum, in its lowest form found, whatever its form in a real solid, liquid or vapour. Molecules are chosen to fill series, and some have never been made.", "series": ["Exchange of H in SiH3Z with HF, in the gas", "Exchange of H in SiH3(NsBu2) with a co-reactant, in the gas"], "method": {"program": "The DFT code, in Gaussian basis sets, with all electrons and scalar relativity (X2C).", "structures": "Shapes, conformers and spins were searched with the learned potential OrbMol-v2. The lowest few of each spin were then relaxed in PBE0-D3(BJ), which also gave the harmonic vibrations. That used x2c-TZVPPall on C and H, and the energies' basis on other atoms.", "energies": "Single points on those structures, each with a search for lower electronic states, in x2c-TZVPPall (quadruple zeta from K on) with added diffuse functions, and with no counterpoise correction. Open shells are unrestricted, and so is a singlet where that lowers it. Each species has the spin that is lowest in ωB97M-V, which is the main method. ωB97M(2) is a double hybrid.", "CCSD(T)": "On restricted Hartree–Fock orbitals, in x2c-TZVPPall, plus MP2's change on going to x2c-QZVPPall with added diffuse functions. Hf to Hg instead have cc-pwCVTZ-PP and cc-pwCVQZ-PP, with core potentials. The valence is correlated, with any shells just under it, and the rest is frozen. It isn't extrapolated to a complete basis.", "thermal_terms": "An ideal gas at 1 bar, of rigid rotors with PBE0-D3(BJ)'s unscaled harmonic vibrations. The entropy of modes under about 100 cm⁻¹ is damped by Grimme's formula. Only one conformer counts, so entropies and free energies of floppy molecules are rough. All the methods share these terms, and the spin–orbit shift.", "charges_and_bond_orders": "Intrinsic charges and spin populations come from the DFT code's own form of intrinsic atomic orbitals, and bond orders are Wiberg–Mayer indices in similar orbitals.", "spin_orbit_coupling": "Only degenerate radicals' first-order lowering is counted, from their PBE0 orbitals, or for a free atom from the DFT code's built-in PBE atom."}, "check_against_measurements": "On 30 measured exchange enthalpies (nearly all the mean, per ligand, of replacing all of a centre's halides, methyls or hydrides with HF or water), ωB97M-V is off by a mean of 5 kJ/mol (11%), and passes the marks that were set beforehand. Its changes between like molecules are 19% off, and 58 of the 58 clear ones have the right sign. The other methods' mean errors are PBE0-D3(BJ) 15% on 32, r²SCAN-D4 10% on 32, ωB97M(2) 9.7%, CCSD(T) 7.6%. Cases that the two ωB97M functionals were probably fitted to don't count for those.", "check_of_the_search": "Of 139 random reactions that were searched again, with 2.5 times the effort and other random starts, 0 of 263 species and 2 of 32 saddles came out over 4 kJ/mol lower. The largest fall in a barrier was 41 kJ/mol (13%). The reaction enthalpies moved by a mean of 0.1 kJ/mol (0.04%). That leaves out 1 whose repeat hadn't ended.", "products_less_reactants": {"enthalpy_at_298_K_kJ_per_mol": {"ωB97M-V": -146.3, "PBE0-D3(BJ)": -135.5, "r²SCAN-D4": -151.1, "ωB97M(2)": -145.1, "CCSD(T)": -146.4}, "agreement": "The 5 values agree on its sign. They span 16 kJ/mol, or 11% of ωB97M-V's.", "its_parts_kJ_per_mol": {"ωB97M-V electronic energy": -138.6, "spin–orbit shift": 0.0, "PBE0-D3(BJ) zero-point energy": -9.0, "heating to 298 K": 1.2}, "PBE0-D3(BJ)_entropy_at_298_K_J_per_mol_K": -33, "ωB97M-V_Gibbs_energy_at_1_bar_kJ_per_mol": {"298 K": -136, "500 K": -130, "700 K": -124}, "D3(BJ)_dispersion's_part_of_PBE0's_value_kJ_per_mol": -1.2}, "barrier": {"path": "One step, in the reactant's spin, in which one molecule of the co-reactant binds to the centre, and passes a hydrogen to the leaving ligand's donor atom. No other mechanism was searched, and one may be faster. Any complex of the two reactants isn't calculated here. Where a Lewis acid meets a base such as NH3 or H2O, the barrier from their complex can be higher by 100 kJ/mol or more.", "search": "It's the lowest found in 48 tries with the learned potential OrbMol-v2, refined in PBE0-D3(BJ). It was followed downhill to both sides in PBE0-D3(BJ) too.", "check_against_measurements": "This kind of step is unchecked, as the check had no such case. A check on 9 measured activation energies (of β-hydride elimination from alkyls of B, Al and Ga, and of the decay of SiH4, Si2H6 and GeH4) missed its marks, as only 5 gave a saddle in PBE0. With ωB97M-V added for such saddles, 9 of the same cases give one, and ωB97M-V is off by a mean of 10 kJ/mol (6.3%), and most on Si2H6, whose saddle lies under its products. Its changes between like molecules are 83% off, and too few are clear for a verdict.", "from_the_separate_reactants_to_the_saddle_without_tunnelling": {"enthalpy_at_298_K_kJ_per_mol": {"ωB97M-V": 105.7, "PBE0-D3(BJ)": 100.1, "r²SCAN-D4": 90.0, "ωB97M(2)": 112.1, "CCSD(T)": 118.0}, "agreement": "The 5 values agree on its sign. They span 28 kJ/mol, or 26% of ωB97M-V's.", "its_parts_kJ_per_mol": {"ωB97M-V electronic energy": 110.1, "spin–orbit shift": 0.0, "PBE0-D3(BJ) zero-point energy": 1.2, "heating to 298 K": -5.6}, "PBE0-D3(BJ)_entropy_at_298_K_J_per_mol_K": -152, "ωB97M-V_Gibbs_energy_at_1_bar_kJ_per_mol": {"298 K": 151, "500 K": 182, "700 K": 213}, "D3(BJ)_dispersion's_part_of_PBE0's_value_kJ_per_mol": -6.1}, "saddle_in_PBE0-D3(BJ)": {"imaginary_wavenumber_cm⁻¹": 961, "breaking": [{"bond": "F–H", "length_Å": 1.246, "order": 0.26}, {"bond": "Si–H", "length_Å": 1.732, "order": 0.37}], "forming": [{"bond": "H–H", "length_Å": 0.934, "order": 0.46}, {"bond": "Si–F", "length_Å": 1.996, "order": 0.26}], "moving_hydrogen's_intrinsic_charge_e": 0.27, "centre's_intrinsic_charge_e": 1.01, "atoms_Å": "Si 0.000 0.000 0.000; H -0.199 0.376 -1.409; H -1.299 0.392 1.076; H 1.265 0.043 0.750; C -0.262 -3.137 3.502; C -0.451 -2.114 2.395; C -0.038 -2.614 1.011; C 1.442 -2.971 0.942; N -0.415 -1.670 -0.046; C -1.264 -2.197 -1.113; C -0.583 -3.325 -1.877; C -2.658 -2.614 -0.644; C -3.481 -1.475 -0.074; H -0.777 -4.072 3.263; H -0.668 -2.769 4.446; H 0.790 -3.370 3.667; H 0.115 -1.207 2.636; H -1.503 -1.820 2.349; H -0.604 -3.534 0.835; H 2.064 -2.106 1.182; H 1.705 -3.305 -0.061; H 1.691 -3.771 1.642; H -1.405 -1.370 -1.818; H 0.386 -3.001 -2.258; H -0.424 -4.202 -1.246; H -1.199 -3.638 -2.723; H -3.181 -3.050 -1.501; H -2.573 -3.421 0.092; H -3.579 -0.661 -0.797; H -3.023 -1.062 0.826; H -4.487 -1.805 0.190; F -0.098 1.963 0.346; H -0.938 1.238 0.914"}}, "rates": {"method": "Transition-state theory for this one path, with no tunnelling or recrossing, for a free precursor molecule in 100 Pa of the co-reactant. It's capped where the step or its reverse would outrun the collisions of hard spheres 5 Å across. Where the two bind by over about 90 kJ/mol, most of the precursor can be held as their complex, and reacts more slowly than this. It's the forward rate alone, in the high-pressure limit, so a small molecule at a reactor's pressure can be far slower, and a surface far faster. The rates aren't checked against measurements, and an error of 10 kJ/mol changes one 8-fold at 300 °C. The methods share their entropies, whose error can be tenfold too, and isn't in the spread.", "200 °C": {"log10_of_the_rate_per_s": {"ωB97M-V": -9.7, "PBE0-D3(BJ)": -9.0, "r²SCAN-D4": -7.9, "ωB97M(2)": -10.4, "CCSD(T)": -11.0}, "spread_across_methods_in_powers_of_ten": 3.1, "in_ωB97M-V": {"set_by": "the saddle", "ΔH_kJ_per_mol": 105, "log10_of_the_prefactor_of_exp(−ΔH/RT)_per_s": 1.9}}, "300 °C": {"log10_of_the_rate_per_s": {"ωB97M-V": -7.6, "PBE0-D3(BJ)": -7.1, "r²SCAN-D4": -6.1, "ωB97M(2)": -8.1, "CCSD(T)": -8.7}, "spread_across_methods_in_powers_of_ten": 2.5, "in_ωB97M-V": {"set_by": "the saddle", "ΔH_kJ_per_mol": 104, "log10_of_the_prefactor_of_exp(−ΔH/RT)_per_s": 2.0}}, "400 °C": {"log10_of_the_rate_per_s": {"ωB97M-V": -6.1, "PBE0-D3(BJ)": -5.6, "r²SCAN-D4": -4.9, "ωB97M(2)": -6.6, "CCSD(T)": -7.0}, "spread_across_methods_in_powers_of_ten": 2.2, "in_ωB97M-V": {"set_by": "the saddle", "ΔH_kJ_per_mol": 104, "log10_of_the_prefactor_of_exp(−ΔH/RT)_per_s": 2.0}}}, "species": [{"species": "SiH3(NsBu2)", "name": "(di-sec-butylamino)silane (DSBAS)", "formula": "C8H21NSi", "spin": "singlet", "starts_relaxed": {"by the learned potential": 32, "by DFT, until clearly higher": 2}, "in_PBE0-D3(BJ)": {"bonds_to_the_centre": [{"ligand": "H", "count": 2, "distances_Å": {"Si–H": 1.486}, "bond_order": 0.94, "relaxed_force_constant_N_per_m": 278, "ligand's_intrinsic_charge_e": -0.13}, {"ligand": "H", "count": 1, "distances_Å": {"Si–H": 1.496}, "bond_order": 0.89, "relaxed_force_constant_N_per_m": 265, "ligand's_intrinsic_charge_e": -0.17}, {"ligand": "NsBu2", "count": 1, "distances_Å": {"Si–N": 1.716}, "bond_order": 0.9, "relaxed_force_constant_N_per_m": 427, "ligand's_intrinsic_charge_e": -0.32}], "angles_degrees": {"H–Si–H": [107, 110], "H–Si–N": [108, 110, 115]}, "centre's_charge_e": {"intrinsic": 0.76, "Bader": 2.83}, "dipole_moment_D": 1.3, "highest_filled_level_eV": -6.19, "orbital_gap_eV": 5.99, "zero_point_energy_kJ_per_mol": 728.0, "entropy_at_298_K_J_per_mol_K": 487, "strongest_harmonic_infrared_bands_[cm⁻¹,km/mol]": [[971, 213], [1218, 132], [2151, 168], [2213, 204], [3117, 130]], "atoms_Å": "Si 0.000 0.000 0.000; H -1.034 0.853 -0.642; H 0.290 0.497 1.370; H 1.255 0.167 -0.796; C -0.553 -3.335 3.502; C -0.824 -2.279 2.444; C -0.166 -2.561 1.093; C 1.353 -2.630 1.188; N -0.607 -1.604 0.080; C -1.311 -2.136 -1.085; C -0.472 -3.127 -1.884; C -2.675 -2.719 -0.719; C -3.645 -1.681 -0.187; H -0.826 -4.331 3.143; H -1.133 -3.140 4.405; H 0.499 -3.365 3.792; H -0.494 -1.298 2.801; H -1.900 -2.197 2.276; H -0.516 -3.548 0.773; H 1.764 -1.683 1.550; H 1.788 -2.835 0.209; H 1.678 -3.413 1.875; H -1.504 -1.276 -1.740; H 0.484 -2.684 -2.168; H -0.267 -4.035 -1.311; H -0.995 -3.427 -2.794; H -3.094 -3.197 -1.610; H -2.539 -3.521 0.014; H -3.864 -0.926 -0.946; H -3.228 -1.164 0.678; H -4.591 -2.135 0.113"}}, {"species": "HF", "name": "hydrogen fluoride", "formula": "HF", "smiles": "F", "spin": "singlet"}, {"species": "SiH2F(NsBu2)", "name": "(di-sec-butylamino)fluorosilane", "formula": "C8H20FNSi", "spin": "singlet", "starts_relaxed": {"by the learned potential": 40, "by DFT, until clearly higher": 2}, "in_PBE0-D3(BJ)": {"bonds_to_the_centre": [{"ligand": "H", "count": 2, "distances_Å": {"Si–H": 1.479}, "bond_order": 0.91, "relaxed_force_constant_N_per_m": 289, "ligand's_intrinsic_charge_e": -0.16}, {"ligand": "F", "count": 1, "distances_Å": {"Si–F": 1.61}, "bond_order": 0.61, "relaxed_force_constant_N_per_m": 474, "ligand's_intrinsic_charge_e": -0.58}, {"ligand": "NsBu2", "count": 1, "distances_Å": {"Si–N": 1.696}, "bond_order": 0.96, "relaxed_force_constant_N_per_m": 473, "ligand's_intrinsic_charge_e": -0.29}], "angles_degrees": {"F–Si–H": [104, 105], "F–Si–N": [115], "H–Si–H": [113], "H–Si–N": [108, 111]}, "centre's_charge_e": {"intrinsic": 1.2, "Bader": 3.0}, "dipole_moment_D": 2.23, "highest_filled_level_eV": -6.68, "orbital_gap_eV": 6.46, "zero_point_energy_kJ_per_mol": 717.5, "entropy_at_298_K_J_per_mol_K": 497, "strongest_harmonic_infrared_bands_[cm⁻¹,km/mol]": [[920, 133], [942, 108], [1213, 113], [2246, 212], [3051, 112]], "atoms_Å": "Si 0.000 0.000 0.000; H -0.289 0.975 1.074; H 0.556 0.619 -1.223; F 1.195 -0.919 0.566; C -0.739 -3.269 -3.239; C -0.495 -2.414 -2.008; C -1.662 -1.499 -1.642; C -1.985 -0.497 -2.742; N -1.434 -0.833 -0.355; C -2.460 -1.004 0.676; C -3.813 -0.467 0.229; C -2.572 -2.444 1.180; C -1.322 -2.947 1.877; H 0.082 -3.970 -3.394; H -1.657 -3.854 -3.133; H -0.831 -2.667 -4.144; H 0.405 -1.805 -2.157; H -0.288 -3.056 -1.149; H -2.538 -2.144 -1.514; H -2.272 -0.999 -3.668; H -1.119 0.134 -2.954; H -2.807 0.151 -2.439; H -2.134 -0.394 1.527; H -4.533 -0.527 1.047; H -4.218 -1.041 -0.607; H -3.730 0.576 -0.081; H -3.421 -2.492 1.868; H -2.829 -3.103 0.344; H -1.450 -3.973 2.225; H -0.455 -2.921 1.217; H -1.084 -2.329 2.747"}}, {"species": "H2", "name": "hydrogen", "formula": "H2", "smiles": "[H][H]", "spin": "singlet"}], "run_times": ["search over shapes, conformers and spins, with the learned potential OrbMol-v2, 4 runs (2 to 31 atoms): 10 to 157 s each on 4 vCPUs (AMD EPYC).", "PBE0-D3(BJ) relaxations and vibrations, in the DFT code, 2 runs (31 atoms): 123 to 154 s each on 16 vCPUs (AMD EPYC).", "single points in four functionals, with PBE0's charges and bond orders, in the DFT code, 3 runs (31 to 33 atoms): 116 to 141 s each on 16 vCPUs (AMD EPYC).", "PBE0-D3(BJ) relaxations and vibrations, in the DFT code, 2 runs (2 atoms): 3 to 4 s each on 4 vCPUs (AMD EPYC).", "single points in four functionals, with PBE0's charges and bond orders, in the DFT code, 2 runs (2 atoms): 9 to 10 s each on 4 vCPUs (AMD EPYC).", "CCSD(T) in a triple-zeta basis, and MP2 in a quadruple-zeta one, in the DFT code, 3 runs (31 to 33 atoms): 32 to 57 s each on one H200.", "CCSD(T) in a triple-zeta basis, and MP2 in a quadruple-zeta one, in the DFT code, 2 runs (2 atoms): 3 s each on 4 vCPUs (AMD EPYC).", "search for the saddle point, with the learned potential OrbMol-v2 (33 atoms): 1,097 s on 4 vCPUs (AMD EPYC).", "PBE0-D3(BJ) saddle search and vibrations, in the DFT code (33 atoms): 319 s on 16 vCPUs (AMD EPYC)."]}